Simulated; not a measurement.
{"formula": "Cs3Pu2Cl9", "space_group": "R-3c", "property": "electric field gradients and quadrupole couplings", "method": {"name": "r²SCAN+U (U = 1 eV on Pu)", "program": "dft", "known_error": "In our tests on 74 crystals, none a known magnet or with a U, 83 quadrupole couplings lay typically 10% from the measured ones, but small ones can be far off, and in four salts with nearly degenerate d orbitals Fe's Mössbauer splittings were mostly 1.6 to 3 times too large."}, "notes": ["The gradients are for atoms at rest. Vzz is the tensor's principal value of largest size. A coupling is the size of eQVzz/h, for the isotope's tabulated quadrupole moment Q (Stone, IAEA, INDC(NDS)-0833, 2021). A site's number counts its element's sites in the structure's order.", "Spin–orbit coupling is left out, which can move the gradients at and beside Pu. In our tests it moved some heavy elements' by next to nothing, and Bi's in Bi₂Se₃ by over half.", "The remaining notes are on the crystal's structure and ground state.", "With spin–orbit coupling a gap in r²SCAN+U is usually too narrow, so it needn't be nearer the real one than the gap without.", "r²SCAN+U can choose the wrong magnetic order, or give one to a crystal that really has none."], "caution": "The crystal's structure or ground state is in some doubt; see the notes after the results.", "values": {"sites": {"Cs": {"Vzz_1e21_V_per_m2": -2.99, "asymmetry": 0.09, "isotope": "133Cs", "quadrupole_coupling_size_MHz": 0.248, "highest_NQR_line_MHz": 0.053}, "Pu": {"Vzz_1e21_V_per_m2": null}, "Cl1": {"Vzz_1e21_V_per_m2": -4.08, "asymmetry": 0.17, "Vzz_axis": "at right angles to c", "isotope": "35Cl", "quadrupole_coupling_size_MHz": 8.05, "highest_NQR_line_MHz": 4.04}, "Cl2": {"Vzz_1e21_V_per_m2": 2.5, "asymmetry": 0.46, "Vzz_axis": "towards a neighbouring Pu", "isotope": "35Cl", "quadrupole_coupling_size_MHz": 4.93, "highest_NQR_line_MHz": 2.55}}}, "structure": {"cell": {"a": 13.335, "c": 18.53}, "sites": [["Cs", "18e", 0.337, 0, 0.25], ["Pu", "12c", 0, 0, 0.1453], ["Cl", "18e", 0.8459, 0, 0.25], ["Cl", "36f", 0.0088, 0.1831, 0.4166]], "relaxed_in": "r²SCAN+U (U = 1 eV on Pu)", "starting_structure": "a calculated one from the Alexandria database"}, "ground_state": {"method": "r²SCAN+U", "program": "dft", "energy_above_hull_meV_per_atom": 7, "magnetic_order": "ferromagnetic", "kind_of_order_is_decided_in_this_method": false}, "notes_on_the_results": {"notes": ["In 10²¹ V/m², Vzz comes out as +9.11 (asymmetry 0.77) at Pu. That isn't given as a value, since the f shell may be partly filled, and this calculation can't be relied on for which of its orbitals are filled.", "By Löwdin's projections, Cl1's p orbital along the axis of Vzz holds 1.84 electrons, and the two across it 1.77 each on average; Cl2's p orbital along the axis of Vzz holds 1.77 electrons, and the two across it 1.82 each on average. These counts move charge from anions to cations, so they compare only between sites with like neighbours, and to about 0.03 electron. In our tests an imbalance of under 0.2 electron followed the gradient poorly.", "The gradients are those of the magnetic state, whose order, uneven filling of the orbitals or slight distortion can give a site a gradient or an asymmetry that the structure's symmetry forbids. Where it makes a site's atoms differ, the largest is given. Vzz runs from −4.08 to −3.18 at Cl1, from +1.65 to +2.50 at Cl2 and from −2.99 to −2.72 at Cs. An NQR line leaves out the hyperfine field of that order, which would split it.", "The remaining notes are on the crystal's structure and ground state.", "The ground state's moments on plutonium are the spins alone, without the orbital moments that spin–orbit coupling brings. The real moments on plutonium, and their order, may be quite different, or they may vanish.", "The magnetic order is undecided, since the lowest states are too close to rank with confidence.", "An order of the f orbitals shifts atoms by up to 0.06 Å, which is averaged out in the structure that is given.", "The electrons with a U may settle in several states, and this is the lowest that a search found in this cell."]}, "run_times": {"this_property": ["r²SCAN+U single point with electric field gradients (28 atoms, 48 k-points, spin-polarised): 93 s on 16 vCPUs (Intel Xeon).", "r²SCAN+U single point (28 atoms, 48 k-points, spin-polarised): 5.4 min on 16 vCPUs (Intel Xeon).", "Together these used 1.9 vCPU-hours."]}}